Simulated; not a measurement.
{"formula": "SrMg2PtIn", "space_group": "I4mm", "property": "electric field gradients and quadrupole couplings", "method": {"name": "r²SCAN", "program": "dft", "known_error": "These runs use's own PAW data, which differ from the ground state's."}, "notes": ["The gradients are for atoms at rest. Vzz is the tensor's principal value of largest size. A coupling is the size of eQVzz/h, for the isotope's tabulated quadrupole moment Q (Stone, IAEA, INDC(NDS)-0833, 2021).", "Spin–orbit coupling is left out, which can move the gradients at and beside Pt and In. In our tests it moved some heavy elements' by next to nothing, and Bi's in Bi₂Se₃ by over half.", "We haven't compared a gradient at Pt with measurement, so the known error doesn't cover it."], "caution": "Some of these results are doubtful; see the notes after them.", "values": {"sites": {"Sr": {"Vzz_1e21_V_per_m2": 5.12, "asymmetry": 0.0, "isotope": "87Sr", "quadrupole_coupling_size_MHz": 37.8, "highest_NQR_line_MHz": 6.29}, "Mg": {"Vzz_1e21_V_per_m2": -1.0, "asymmetry": 0.93, "isotope": "25Mg", "quadrupole_coupling_size_MHz": 4.83, "highest_NQR_line_MHz": 1.29}, "Pt": {"Vzz_1e21_V_per_m2": -15.0, "asymmetry": 0.0, "Vzz_axis": "along c (towards a neighbouring In)"}, "In": {"Vzz_1e21_V_per_m2": -10.7, "asymmetry": 0.0, "isotope": "115In", "quadrupole_coupling_size_MHz": 200, "highest_NQR_line_MHz": 33.4}}}, "structure": {"cell": {"a": 4.439, "c": 12.564}, "sites": [["Sr", "2a", 0, 0, 0], ["Mg", "4b", 0, 0.5, 0.2238], ["Pt", "2a", 0, 0, 0.6019], ["In", "2a", 0, 0, 0.3858]], "relaxed_in": "r²SCAN", "starting_structure": "a calculated one from the Open Quantum Materials Database"}, "ground_state": {"method": "r²SCAN", "program": "dft", "energy_above_hull_meV_per_atom": 81, "magnetic_order": "none"}, "notes_on_the_results": {"notes": ["By Löwdin's projections in the DFT code, Pt's d orbitals hold 9.38 electrons, and dxy + dx²−y² − (dxz + dyz)/2 − dz² is +0.06, with z along the axis of Vzz. These counts move charge from anions to cations, so they compare only between sites with like neighbours, and to about 0.03 electron. A positive imbalance makes Vzz more positive, but uneven p orbitals, which aren't counted, often outweigh it.", "The gradient at Pt is what is left of large parts that cancel.", "At Sr, Mg and In, a coarser mesh of k-points may change the gradient by up to a quarter, or by 0.04 × 10²¹ V/m² where it is small.", "Where the asymmetry is near 1, Vzz's sign and axis say little."]}, "run_times": {"this_property": ["r²SCAN single point with electric field gradients (5 atoms, 3,200 k-points): 44 s on 4 vCPUs (Intel Xeon).", "r²SCAN single point with electric field gradients on a coarser k-mesh as a check (5 atoms, 1,600 k-points): 22 s on 4 vCPUs (Intel Xeon).", "r²SCAN single point (5 atoms, 800 k-points): 22 s on 4 vCPUs (Intel Xeon).", "Together these used 5.9 vCPU-minutes."]}}